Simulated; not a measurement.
{"material": "amorphous SiO₂/largely crystalline HfO₂ with an oxide layer of 75% Yb and 25% In", "family": "dipole layers between amorphous silica and largely crystalline hafnia", "design": {"dopant": "Yb", "codopant": "In", "share": 25}, "added_cations_1e14_per_cm2": {"In": 1.81, "Yb": 5.44}, "method": "Learned potentials made this structure. NEP89 quenched the two films, and PET-MAD relaxed them, and then, with every mass set to 25 u, melted the middle of the stack at 5000 K, held it at 3200 K for 4.5 ps, cooled it to 1400 K in 9 ps and then to 100 K, and relaxed it. r²SCAN in VASP at 420 eV (PAW, Γ point, dipole correction) then relaxed it for up to 12 steps, towards 0.12 eV/Å. Atoms tagged 0 stayed where the potentials put them, and those tagged 2 moved as one body. A threshold shift is the vacuum step of a blank, which is the same stack with a layer of HfO₂, less this stack's. The learned potential is poor for open 4f shells, so it melted Lu in place of Yb, and only the DFT relaxation tells the two apart. There Yb is trivalent, with its 4f electrons held in the core, so their levels are left out of the gap. Our DFT code has no PAW file of Eu, Gd or Yb with 4f in the core, so VASP calculated these cells. The undoped ones are our DFT code's.", "check_against_measurements": "This method missed its check: for six elements, differences between mean shifts were 0.32 V off, where 0.25 was allowed and predicting no change gives 0.44. That supports a large change's direction, and not its size. The other quantities are unchecked. No measured shift was compared for In. No measured shift was compared for Yb.", "limits": "There is no silicon channel, gate metal or fixed charge, and the layer was put at the interface by hand. The potentials have no explicit long-range electrostatics. PET-MAD's energies favour large dipoles more than r²SCAN's do, so it probably exaggerates differences between layers. The slab's free faces can set its gap. The melt's height is fixed by an assumed volume for each oxide, which the added thickness mostly repeats.", "note": "This is one small glass. Its step scatters from glass to glass by 0.6 to 1.2 V, depending on the layer, so only the mean of many is a prediction. A state's shares are of its weight inside VASP's PAW spheres, and another division would give other shares.", "zero_of_the_shifts": "The blank only adds HfO₂ to HfO₂, which should shift nothing, yet its vacuum step lies 0.26 ± 0.05 V from that of the stack with no layer, for an unknown cause. So the zero of these shifts is unsure by about that much, and those from the blank were mostly more negative than the measured ones. This layer's mean shift is negative from the blank and positive from the stack with no layer, so the calculation doesn't show which way it moves a threshold.", "threshold_shift_of_all_cells_V": {"mean": -0.165, "standard_error": 0.072, "cells": 125, "mean_from_the_stack_with_no_layer": 0.103}, "r2SCAN": {"vacuum_step_hafnia_less_silica_eV": -1.3, "slab_gap_eV": 3.697, "highest_filled_state_shares": {"Si": 0.0, "O": 0.93, "Hf": 0.04, "Yb": 0.03, "In": 0.0}, "lowest_empty_state_shares": {"Si": 0.0, "O": 0.3, "Hf": 0.21, "Yb": 0.19, "In": 0.3}, "threshold_shift_V": -0.096, "largest_force_left_eV_per_angstrom": 0.574, "dopants": {"In": {"effective_coordination_number": 5.1, "oxygen_bond_angstrom": 2.162, "share_of_its_oxygens_on_Si": 0.22, "share_of_its_oxygens_on_Hf": 0.56}, "Yb": {"effective_coordination_number": 5.5, "oxygen_bond_angstrom": 2.243, "share_of_its_oxygens_on_Si": 0.3, "share_of_its_oxygens_on_Hf": 0.61}}, "Si_O_Si_bridges": 45, "oxygens_on_one_Si": 6, "O_O_bonds": 0}, "structure_from_the_learned_potentials": {"cell_angstrom": [10.5, 10.5, 29.0], "elements": "Si O O Si O O O O O O O O O O Si O O O O Si O Si O Si O O O Si O O Si O Si Si O O O O O Si O O Si Si Si Si Si O O O O O O Si Si O O O Si Si Si Si O O O O O O Si Si O O O O Hf O O Hf Hf O O Hf O O O O O Hf Hf O O Hf Hf O O Hf O O O O O Hf O O O Hf Hf Hf O O Hf O O O Hf O O O O O O O O Hf O Hf Hf Hf Hf O O O O O O O O Hf Hf Hf Hf O O O Yb O O O In Yb O Yb In Yb O Yb O O Yb O O O O O", "tags": "10011111001101001000000010101101100110010001010000011001001111001111100122122122222111111222112121112121222112121222112211221121211122121222111111111111111111111111", "positions_angstrom": [[5.457, 5.21, 9.805], [6.033, 1.217, 6.247], [3.886, 8.082, 8.563], [3.596, 3.095, 10.959], [2.202, 8.158, 12.425], [8.24, 4.26, 14.953], [10.263, 0.524, 9.737], [6.746, 4.292, 10.163], [4.447, 2.524, 7.974], [1.002, 2.716, 5.21], [2.421, 0.185, 13.556], [7.629, 2.139, 11.221], [8.086, 0.843, 7.933], [1.578, 7.83, 9.789], [3.244, 1.565, 8.503], [6.092, 9.52, 7.779], [2.861, 3.262, 12.349], [9.304, 9.105, 7.982], [6.905, 5.936, 5.976], [1.547, 9.244, 5.814], [5.449, 5.414, 8.226], [9.769, 4.477, 8.443], [0.288, 3.91, 7.342], [2.596, 6.413, 5.937], [6.262, 0.388, 12.452], [10.462, 9.365, 5.535], [8.258, 9.967, 10.343], [6.982, 0.121, 6.949], [6.78, 5.839, 12.845], [4.945, 2.185, 11.09], [2.14, 1.703, 5.825], [9.097, 4.222, 11.605], [6.945, 6.849, 11.643], [4.805, 9.402, 8.75], [7.857, 9.764, 5.881], [8.932, 3.27, 9.138], [6.84, 8.387, 12.096], [8.753, 5.523, 7.752], [1.642, 5.239, 5.339], [2.972, 9.187, 13.427], [5.622, 3.816, 6.074], [9.032, 7.354, 5.918], [8.516, 5.862, 6.188], [6.181, 1.934, 12.04], [4.952, 2.414, 6.423], [9.649, 10.394, 11.192], [9.152, 8.893, 6.346], [4.192, 6.049, 5.917], [2.104, 0.169, 5.273], [2.278, 7.878, 5.232], [9.487, 4.816, 5.328], [2.744, 2.179, 9.906], [10.45, 9.029, 11.512], [5.515, 5.344, 6.59], [2.284, 7.912, 8.314], [5.228, 9.581, 10.309], [2.138, 6.531, 7.492], [2.01, 1.713, 7.461], [8.975, 10.393, 8.925], [1.057, 7.892, 11.339], [9.712, 5.695, 11.053], [8.078, 3.491, 10.476], [3.814, 0.082, 8.341], [1.738, 9.137, 7.417], [10.434, 5.304, 9.655], [7.986, 1.281, 15.234], [4.093, 4.521, 10.327], [4.474, 9.115, 12.849], [5.688, 9.483, 11.868], [0.465, 4.179, 5.752], [3.65, 2.209, 5.475], [5.763, 6.62, 10.528], [7.408, 10.062, 23.724], [2.16, 3.051, 23.741], [0.042, 6.485, 18.273], [2.161, 10.056, 23.729], [4.604, 6.548, 23.79], [2.671, 8.334, 19.521], [6.033, 3.051, 22.249], [9.848, 3.055, 23.787], [7.408, 3.059, 23.717], [0.788, 10.057, 22.257], [9.85, 6.558, 23.781], [2.296, 4.229, 15.427], [1.103, 9.981, 20.148], [1.148, 3.121, 20.229], [6.091, 3.052, 20.158], [3.609, 3.369, 16.756], [10.209, 3.253, 18.796], [2.16, 6.558, 23.739], [4.604, 3.046, 23.785], [0.79, 3.058, 22.266], [2.586, 4.9, 19.56], [9.22, 7.93, 18.82], [10.173, 4.806, 21.972], [7.451, 8.537, 19.575], [2.197, 8.304, 21.777], [6.127, 10.06, 20.158], [6.591, 4.727, 17.797], [0.472, 1.342, 18.45], [7.445, 8.306, 21.772], [2.169, 1.293, 19.61], [10.171, 8.307, 21.966], [2.901, 1.599, 16.099], [2.2, 4.809, 21.784], [8.703, 8.306, 23.354], [3.452, 1.299, 23.362], [7.166, 1.282, 19.71], [1.087, 4.624, 18.13], [7.446, 4.814, 21.768], [10.325, 9.735, 18.378], [4.603, 10.049, 23.788], [1.141, 6.395, 20.052], [9.85, 10.056, 23.78], [8.7, 1.306, 23.351], [7.443, 1.307, 21.766], [8.977, 9.999, 16.869], [5.07, 10.237, 15.943], [10.172, 1.31, 21.967], [4.917, 1.3, 21.966], [3.726, 6.631, 19.779], [5.329, 3.364, 15.785], [4.922, 4.802, 21.974], [3.452, 8.298, 23.363], [6.762, 1.4, 17.721], [7.329, 4.646, 19.62], [8.7, 4.806, 23.354], [3.166, 9.957, 16.544], [6.034, 10.052, 22.255], [3.536, 5.247, 17.694], [6.618, 8.605, 17.743], [3.254, 2.873, 18.797], [2.196, 1.311, 21.778], [4.92, 8.3, 21.972], [6.584, 6.602, 19.896], [7.41, 6.558, 23.733], [1.089, 10.143, 16.639], [0.791, 6.557, 22.262], [6.039, 6.552, 22.26], [3.455, 4.8, 23.368], [6.927, 10.336, 16.512], [1.178, 8.184, 18.26], [6.422, 2.924, 13.274], [4.944, 6.219, 15.622], [5.3, 6.631, 17.774], [8.626, 10.328, 19.525], [0.152, 2.563, 14.404], [8.41, 6.63, 10.923], [7.326, 3.097, 16.493], [2.235, 2.205, 14.008], [9.575, 0.807, 12.482], [2.806, 6.576, 15.933], [6.114, 4.901, 14.457], [10.144, 1.035, 15.945], [9.148, 5.121, 18.859], [8.62, 2.452, 13.435], [0.382, 6.464, 11.842], [9.584, 2.965, 16.894], [10.481, 4.422, 15.57], [3.227, 10.285, 18.72], [2.891, 8.543, 14.946], [3.581, 8.046, 17.487], [0.481, 6.374, 16.293], [8.529, 2.826, 19.71]]}, "structure_after_r2SCAN": {"cell_angstrom": [10.5, 10.5, 29.0], "elements": "Si O O Si O O O O O O O O O O Si O O O O Si O Si O Si O O O Si O O Si O Si Si O O O O O Si O O Si Si Si Si Si O O O O O O Si Si O O O Si Si Si Si O O O O O O Si Si O O O O Hf O O Hf Hf O O Hf O O O O O Hf Hf O O Hf Hf O O Hf O O O O O Hf O O O Hf Hf Hf O O Hf O O O Hf O O O O O O O O Hf O Hf Hf Hf Hf O O O O O O O O Hf Hf Hf Hf O O O Yb O O O In Yb O Yb In Yb O Yb O O Yb O O O O O", "tags": "10011111001101001000000010101101100110010001010000011001001111001111100122122122222111111222112121112121222112121222112211221121211122121222111111111111111111111111", "positions_angstrom": [[5.485, 5.158, 9.798], [6.033, 1.217, 6.247], [3.886, 8.082, 8.563], [3.695, 3.031, 10.951], [2.22, 8.032, 12.441], [8.598, 4.052, 14.965], [10.253, 0.488, 9.783], [6.762, 4.213, 10.134], [4.447, 2.524, 7.974], [1.002, 2.716, 5.21], [2.185, -0.005, 13.683], [7.749, 2.045, 11.154], [8.086, 0.843, 7.933], [1.595, 7.792, 9.792], [3.244, 1.565, 8.503], [6.092, 9.52, 7.779], [3.024, 3.187, 12.371], [9.304, 9.105, 7.982], [6.905, 5.936, 5.976], [1.547, 9.244, 5.814], [5.449, 5.414, 8.226], [9.769, 4.477, 8.443], [0.288, 3.91, 7.342], [2.596, 6.413, 5.937], [6.342, 0.338, 12.43], [10.462, 9.365, 5.535], [8.266, 9.9, 10.356], [6.982, 0.121, 6.949], [6.994, 5.782, 12.897], [5.064, 2.15, 11.08], [2.14, 1.703, 5.825], [9.115, 4.173, 11.567], [6.988, 6.787, 11.682], [4.805, 9.402, 8.75], [7.857, 9.764, 5.881], [8.957, 3.238, 9.094], [6.788, 8.318, 12.141], [8.753, 5.523, 7.752], [1.642, 5.239, 5.339], [2.944, 9.076, 13.454], [5.622, 3.816, 6.074], [9.032, 7.354, 5.918], [8.516, 5.862, 6.188], [6.318, 1.872, 12.008], [4.952, 2.414, 6.423], [9.665, 10.288, 11.214], [9.152, 8.893, 6.346], [4.192, 6.049, 5.917], [2.104, 0.169, 5.273], [2.278, 7.878, 5.232], [9.487, 4.816, 5.328], [2.792, 2.112, 9.945], [10.456, 8.916, 11.51], [5.515, 5.344, 6.59], [2.284, 7.912, 8.314], [5.265, 9.555, 10.294], [2.138, 6.531, 7.492], [2.01, 1.713, 7.461], [8.965, 10.38, 8.938], [1.082, 7.798, 11.34], [9.714, 5.659, 11.042], [8.107, 3.434, 10.431], [3.814, 0.082, 8.341], [1.738, 9.137, 7.417], [10.447, 5.29, 9.646], [8.23, 1.065, 15.102], [4.119, 4.455, 10.289], [4.402, 9.254, 12.786], [5.693, 9.463, 11.857], [0.465, 4.179, 5.752], [3.65, 2.209, 5.475], [5.777, 6.521, 10.607], [7.981, 9.807, 23.636], [2.733, 2.796, 23.653], [0.48, 6.251, 18.184], [2.733, 9.8, 23.641], [5.176, 6.293, 23.702], [3.058, 8.064, 19.393], [6.605, 2.796, 22.162], [10.42, 2.8, 23.699], [7.98, 2.803, 23.629], [1.36, 9.801, 22.169], [10.422, 6.303, 23.693], [2.654, 3.919, 15.38], [1.646, 9.658, 20.075], [1.654, 2.904, 20.148], [6.632, 2.802, 20.092], [3.999, 3.107, 16.709], [10.716, 2.915, 18.658], [2.733, 6.303, 23.652], [5.176, 2.791, 23.697], [1.362, 2.802, 22.178], [3.034, 4.635, 19.459], [9.674, 7.7, 18.69], [10.746, 4.55, 21.884], [7.952, 8.289, 19.486], [2.769, 8.048, 21.69], [6.667, 9.812, 20.103], [7.035, 4.482, 17.752], [0.978, 1.042, 18.571], [8.017, 8.05, 21.684], [2.668, 1.025, 19.575], [10.744, 8.052, 21.878], [3.399, 1.334, 16.003], [2.772, 4.553, 21.696], [9.275, 8.051, 23.266], [4.025, 1.043, 23.275], [7.677, 1.03, 19.634], [1.523, 4.352, 18.035], [8.019, 4.558, 21.68], [10.771, 9.562, 18.181], [5.176, 9.793, 23.7], [1.648, 6.195, 19.932], [10.422, 9.801, 23.692], [9.272, 1.051, 23.264], [8.016, 1.051, 21.678], [9.355, 9.719, 16.649], [5.439, 9.921, 15.865], [10.744, 1.054, 21.88], [5.489, 1.044, 21.878], [4.201, 6.376, 19.666], [5.728, 3.138, 15.788], [5.494, 4.547, 21.887], [4.025, 8.043, 23.275], [7.151, 1.086, 17.676], [7.849, 4.392, 19.531], [9.272, 4.55, 23.267], [3.553, 9.76, 16.497], [6.607, 9.797, 22.167], [3.937, 4.991, 17.618], [7.027, 8.366, 17.706], [3.716, 2.609, 18.71], [2.769, 1.056, 21.69], [5.493, 8.044, 21.884], [7.101, 6.348, 19.832], [7.982, 6.302, 23.646], [1.425, 10.046, 16.521], [1.363, 6.301, 22.175], [6.611, 6.297, 22.172], [4.028, 4.544, 23.28], [7.282, 10.047, 16.446], [1.598, 7.971, 18.073], [6.634, 2.874, 13.22], [5.287, 6.021, 15.628], [5.683, 6.397, 17.804], [9.105, 10.093, 19.353], [0.425, 2.462, 14.209], [8.427, 6.61, 10.895], [7.727, 2.791, 16.479], [2.527, 2.096, 14.019], [9.625, 0.619, 12.572], [3.183, 6.365, 15.902], [6.451, 4.732, 14.503], [10.42, 0.503, 15.305], [9.626, 4.823, 18.667], [8.824, 2.426, 13.348], [0.399, 6.38, 11.848], [10.092, 2.434, 16.765], [10.832, 4.106, 15.606], [3.654, 10.049, 18.576], [3.113, 8.351, 14.924], [3.998, 7.794, 17.419], [0.864, 6.094, 16.22], [9.028, 2.568, 19.574]]}, "run_times": ["melt and quench of 2 cells with the learned potential PET-MAD, 64 runs (164 atoms): 4,088 to 6,541 s each on 4 vCPUs (AMD EPYC).", "r²SCAN relaxation in VASP, 127 runs (164 atoms): 902 to 9,894 s each on 16 vCPUs (AMD EPYC, Intel Xeon).", "HSE06 single point in VASP, 4 runs (164 atoms): 1,234 to 2,274 s each on 16 vCPUs (AMD EPYC).", "r²SCAN relaxation in VASP, with no result as it passed its time limit: 24,004 s on 16 vCPUs (AMD EPYC)."]}